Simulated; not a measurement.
{"property": "core-level binding energies and their shifts (XPS)", "surface": "bare β-Si₃N₄(0001)", "species": "O3 (ozone), after a reaction on the surface. It is split into O (bonded to the surface's Si) and O2 (bonded to the surface's N and Si). Within the adsorbate 1 O–O bond opened. Within the slab 2 Si–N bonds opened and 1 N–N bond formed.", "structure_from": "r²SCAN+rVV10 in our DFT code relaxed it, after a search with a learned potential. That search was for the whole adsorbate and met this product on the way, so other products may lie lower, and the barrier to it wasn't calculated. In that functional it lies at -5.44 eV from the clean slab and the free adsorbate.", "series": ["Core levels of the products of the adsorption of oxidants on bare β-Si₃N₄(0001), changing the oxidant", "Core levels of the products of the adsorption of O3 on β-Si₃N₄(0001), changing how the surface is ended"], "slab": "The slab was cut from the bulk crystal, with five atomic planes. Its lowest layers are held at the bulk's places, and their cut bonds are capped with H. Its top was annealed with the learned potential PET-MAD-S 1.6, and r²SCAN+rVV10 then chose among several forms. Here its cell has 45 Si, 60 N, 18 H and 3 O in all, on 1.50 nm², which makes 0.67 of the added species per nm². This is the cleaved face, whose threefold Si and twofold N atoms have states in the gap. The crystal's own narrow channels run straight through the slab, to its held back. The clean face is metastable, as a rearranged form of a slab of 123 atoms lies about 1.5 eV lower in r²SCAN+rVV10.", "definition": "A binding energy is the energy that takes one electron out of that atom's core shell, with the other electrons relaxed and the nuclei held, as in the main line of an X-ray photoelectron spectrum (XPS). It counts from the clean face's vacuum level, with the substrate's own lines held where they are on the clean face, as spectra are aligned in practice. A measured spectrum counts from the sample's Fermi level, and so lies several eV lower, so it's the distances between the lines here, the substrate's included, that compare with one. A shift is this line less the other, so that a positive one is a higher binding energy. Its initial-state part is the change in the depth of the shell's Kohn–Sham level without a hole, and its final-state part is the rest, which is negative where the hole is better screened. Satellites, multiplets and vibrations are left out.", "method": "Plane-wave PAW DFT in VASP 6.6.1, in r²SCAN, HSE06 and PBEsol, all on that one structure, with a cutoff of 450 eV, real-space projectors, Gaussian smearing of 0.05 eV, the Γ point, and the Coulomb kernel cut off across the vacuum. The PAW files are Si_GW, N_GW, H and O. Each energy is the difference of two self-consistent total energies, with and without the hole (ΔSCF). The hole is spherical and has no spin, and the rest of the core is frozen. The runs have no spin. The electron leaves the slab. Our own classical correction turns the thin slab, with a hole in every cell, into a thick solid with one hole. It treats the hole as a charge in a layered dielectric (after Komsa and Pasquarello, Phys. Rev. Lett. 110, 095505, 2013), whose permittivity is the slab's own answer to a field in r²SCAN. With a hole the bands' fillings are held, with few or no empty bands, so VASP's warnings of too few bands and of their order are expected. The energy is minimised until a step gains under 3 meV, or for at most 16 steps (twice, if those still gain over 30), in PBEsol from the ground state's orbitals, and then in each other functional from the last one's. That aims at the state which grows out of the ground state, though where the hole pulls an empty level down, electrons can drift into it. Charges are Bader's, from critic2, and count the hole's own. They're only a rough guide to a shift, since a hole makes its atom's basin swell, and the border between two atoms of one element moves easily. So a species' gain of Bader electrons overstates what the hole draws from the slab, most of all where its atom is bonded to the surface. A bond here is a distance within about 0.4 Å of the sum of two covalent radii.", "scale": "The calculation gives only differences, so each functional is made to match one measured line of each element, which no shift depends on: O 1s at 539.9 eV in H2O gas (as given by Ozaki et al., 2016); Si 2p3/2 at 107.1 eV in SiH4 gas (our estimate from the 107.3 eV that Ozaki et al., 2016 give for Si 2p, which we take for the doublet's centre); N 1s at 405.52 eV in NH3 gas (as given by Jana and Herbert, 2023).", "known_errors": "Our lab check was on OH, water and small molecules on oxides, half of them on TiO₂. r²SCAN missed 14 measured shifts between two lines of one element in one sample by 0.30 eV on average, or 11% of their mean size (HSE06 by 0.31 eV and PBEsol by 0.29 eV), and by 1.1 at most, and had the right sign in 14 of the 14 of 0.2 eV or more. It missed 4 distances between lines of unlike elements by 0.34 eV on average, or 0.16% (HSE06 by 0.26 eV and PBEsol by 0.53 eV), and by 0.5 at most. That met our own marks. It had no case like this one, with such a species on this sort of substrate, so these values' errors may be larger. On the molecules by which we chose the PAW files, r²SCAN's shifts differed on average from those of all-electron PySCF, whose whole core relaxes, by 0.03 eV for O (2%; 8 molecules; 0.05 eV in the final-state part alone), 0.18 eV for Si (7%; 6 molecules; 0.11 eV in the final-state part alone) and 0.04 eV for N (1%; 8 molecules; 0.02 eV in the final-state part alone). In tests on a few insulators and semiconductors, a line moved by 0.03 eV on average and 0.16 at most with the holes twice as far apart, at the same coverage (21 holes, in PBEsol); by 0.03 eV on average and 0.10 at most with a thicker slab (9 holes, in PBEsol); by 0.01 eV on average and 0.08 at most with a finer k-mesh (15 holes, in PBEsol); by 0.03 eV on average and 0.13 at most with a cutoff of 600 eV and exact projectors (9 holes, in r²SCAN). Between our thin slabs of one compound, the distance of the substrate's own lines from each other varies by up to about 0.4 eV (0.7 in SrTiO₃). No shift of a surface species from a free molecule was checked against measurements, and such a one also has the error of the face's vacuum level. The lines are for this coverage, and include the field of the species in the other cells. In three PBEsol tests outside metals, a quarter of the coverage moved a line by 0.14 to 0.37 eV, or 14 to 27% of the species' change to the vacuum level. A line also depends on its structure: bonds 0.02 Å shorter moved one molecule's Hf 4f by 0.22 eV.", "substrate": {"about": "Its own lines are of a hole on one atom near the clean slab's middle, which is only 3 Å under its outermost atoms, moved by their initial-state shifts to the mean of that element's atoms there.", "binding_energy_eV": {"Si 2p3/2": {"r²SCAN": 106.81, "HSE06": 106.81, "PBEsol": 106.73}, "N 1s": {"r²SCAN": 402.64, "HSE06": 402.66, "PBEsol": 402.81}}, "standard_deviation_of_those_atoms'_levels_in_r²SCAN_eV": {"Si": 0.15, "N": 0.25}, "electronic_permittivity_in_the_slab's_middle_in_r²SCAN": 4.3, "change_of_the_vacuum_level_from_the_clean_face's_in_r²SCAN_eV": 0.38}, "lines": [{"line": "O 1s", "atom": "O1", "which_is": "O, bonded to 2 Si of the surface", "atoms_like_it_with_itself": 1, "bond_lengths_ang": {"surface Si": [1.62, 1.64]}, "height_over_the_clean_face's_outermost_heavy_atom_ang": -0.4, "binding_energy_eV": {"r²SCAN": 537.27, "HSE06": 537.25, "PBEsol": 537.31}, "shifts": [{"from": "free O3's O bonded to O", "eV": {"r²SCAN": -4.48, "HSE06": -4.5, "PBEsol": -4.47}, "initial-state_part_in_r²SCAN_eV": -2.43, "final-state_part_in_r²SCAN_eV": -2.05}], "in_r²SCAN": {"bader_charge_without_and_with_the_hole_e": [-1.61, -0.92], "species'_gain_of_bader_electrons_with_the_hole": 0.31, "correction_for_the_hole's_images_already_included_eV": 1.79}}, {"line": "O 1s", "atom": "O2", "which_is": "O in O2, bonded to O, and to N of the surface", "atoms_like_it_with_itself": 1, "bond_lengths_ang": {"O": [1.57], "surface N": [1.39]}, "height_over_the_clean_face's_outermost_heavy_atom_ang": 0.8, "doubt": "Its energy was slow to settle, probably as electrons drifted into a level that the hole pulls down. So every functional's value may include some or all of that transfer, and a measured line may be split, or lie higher. ", "binding_energy_eV": {"r²SCAN": 538.72, "HSE06": 539.15, "PBEsol": 538.72}, "shifts": [{"from": "free O3's O bonded to O", "eV": {"r²SCAN": -3.03, "HSE06": -2.6, "PBEsol": -3.05}, "initial-state_part_in_r²SCAN_eV": 0.35, "final-state_part_in_r²SCAN_eV": -3.38}], "in_r²SCAN": {"bader_charge_without_and_with_the_hole_e": [-0.2, -0.16], "species'_gain_of_bader_electrons_with_the_hole": 0.87, "correction_for_the_hole's_images_already_included_eV": 1.8}}, {"line": "O 1s", "atom": "O3", "which_is": "O in O2, bonded to O, and to Si of the surface", "atoms_like_it_with_itself": 1, "bond_lengths_ang": {"O": [1.57], "surface Si": [1.67]}, "height_over_the_clean_face's_outermost_heavy_atom_ang": 0.9, "doubt": "Its energy was slow to settle, probably as electrons drifted into a level that the hole pulls down. So every functional's value may include some or all of that transfer, and a measured line may be split, or lie higher. ", "binding_energy_eV": {"r²SCAN": 536.37, "HSE06": 536.55, "PBEsol": 536.59}, "shifts": [{"from": "free O3's O bonded to O", "eV": {"r²SCAN": -5.38, "HSE06": -5.2, "PBEsol": -5.19}, "initial-state_part_in_r²SCAN_eV": -2.0, "final-state_part_in_r²SCAN_eV": -3.38}], "in_r²SCAN": {"bader_charge_without_and_with_the_hole_e": [-0.86, -0.6], "species'_gain_of_bader_electrons_with_the_hole": 0.71, "correction_for_the_hole's_images_already_included_eV": 1.84}}, {"line": "Si 2p3/2", "atom": "Si4", "which_is": "surface Si bonded to 3 N, and to O of the species", "atoms_like_it_with_itself": 1, "bond_lengths_ang": {"N": [1.62, 1.77, 1.83], "species O": [1.67]}, "height_over_the_clean_face's_outermost_heavy_atom_ang": -0.2, "binding_energy_eV": {"r²SCAN": 106.42, "HSE06": 106.47, "PBEsol": 106.36}, "shifts": [{"from": "the substrate's own line", "eV": {"r²SCAN": -0.39, "HSE06": -0.34, "PBEsol": -0.37}, "initial-state_part_in_r²SCAN_eV": -0.46, "final-state_part_in_r²SCAN_eV": 0.07}], "in_r²SCAN": {"bader_charge_without_and_with_the_hole_e": [3.07, 3.03], "correction_for_the_hole's_images_already_included_eV": 1.82}}, {"line": "Si 2p3/2", "atom": "Si5", "which_is": "surface Si bonded to 3 N, and to O of the species", "atoms_like_it_with_itself": 2, "bond_lengths_ang": {"N": [1.72, 1.72, 1.75], "species O": [1.64]}, "height_over_the_clean_face's_outermost_heavy_atom_ang": -1.7, "binding_energy_eV": {"r²SCAN": 107.25, "HSE06": 107.27, "PBEsol": 107.14}, "shifts": [{"from": "the substrate's own line", "eV": {"r²SCAN": 0.44, "HSE06": 0.46, "PBEsol": 0.41}, "initial-state_part_in_r²SCAN_eV": 0.27, "final-state_part_in_r²SCAN_eV": 0.17}], "in_r²SCAN": {"bader_charge_without_and_with_the_hole_e": [3.12, 3.16], "range_of_the_like_atoms'_initial-state_shifts_from_this_one_eV": [0.0, 0.54], "correction_for_the_hole's_images_already_included_eV": 1.73}}, {"line": "N 1s", "atom": "N6", "which_is": "surface N bonded to 2 Si, and to O of the species", "atoms_like_it_with_itself": 1, "bond_lengths_ang": {"Si": [1.7, 1.81], "species O": [1.39]}, "height_over_the_clean_face's_outermost_heavy_atom_ang": -0.2, "doubt": "Its energy was slow to settle, probably as electrons drifted into a level that the hole pulls down. So every functional's value may include some or all of that transfer, and a measured line may be split, or lie higher. ", "binding_energy_eV": {"r²SCAN": 405.22, "HSE06": 405.38, "PBEsol": 405.31}, "shifts": [{"from": "the substrate's own line", "eV": {"r²SCAN": 2.58, "HSE06": 2.72, "PBEsol": 2.5}, "initial-state_part_in_r²SCAN_eV": 2.8, "final-state_part_in_r²SCAN_eV": -0.22}], "in_r²SCAN": {"bader_charge_without_and_with_the_hole_e": [-1.27, -1.05], "correction_for_the_hole's_images_already_included_eV": 1.83}}, {"line": "N 1s", "atom": "N7", "which_is": "surface N bonded to N and 2 Si", "atoms_like_it_with_itself": 1, "bond_lengths_ang": {"N": [1.27], "Si": [1.85, 2.18]}, "height_over_the_clean_face's_outermost_heavy_atom_ang": -0.1, "doubt": "Its energy was slow to settle, probably as electrons drifted into a level that the hole pulls down. So every functional's value may include some or all of that transfer, and a measured line may be split, or lie higher. ", "binding_energy_eV": {"r²SCAN": 404.59, "HSE06": 404.93, "PBEsol": 404.66}, "shifts": [{"from": "the substrate's own line", "eV": {"r²SCAN": 1.95, "HSE06": 2.27, "PBEsol": 1.85}, "initial-state_part_in_r²SCAN_eV": 2.84, "final-state_part_in_r²SCAN_eV": -0.89}], "in_r²SCAN": {"bader_charge_without_and_with_the_hole_e": [-0.93, -1.02], "correction_for_the_hole's_images_already_included_eV": 1.82}}, {"line": "N 1s", "atom": "N8", "which_is": "surface N bonded to N and Si", "atoms_like_it_with_itself": 1, "bond_lengths_ang": {"N": [1.27], "Si": [1.86]}, "height_over_the_clean_face's_outermost_heavy_atom_ang": 0.6, "doubt": "Its energy was slow to settle, probably as electrons drifted into a level that the hole pulls down. So every functional's value may include some or all of that transfer, and a measured line may be split, or lie higher. ", "binding_energy_eV": {"r²SCAN": 403.57, "HSE06": 403.93, "PBEsol": 403.68}, "shifts": [{"from": "the substrate's own line", "eV": {"r²SCAN": 0.94, "HSE06": 1.27, "PBEsol": 0.87}, "initial-state_part_in_r²SCAN_eV": 2.19, "final-state_part_in_r²SCAN_eV": -1.25}], "in_r²SCAN": {"bader_charge_without_and_with_the_hole_e": [-0.65, -0.86], "correction_for_the_hole's_images_already_included_eV": 1.85}}], "agreement_of_the_functionals": {"shifts_whose_sign_they_agree_on": 8, "shifts_whose_sign_they_disagree_on": 0, "their_mean_span": "0.23 eV, or 9% of the shifts' mean size"}, "clean_face's_top_atoms'_binding_energies_in_r²SCAN_eV": ["N bonded to 3 Si, 0.0 Å deep: 404.16", "Si bonded to 3 N, 0.5 Å deep: 107.24", "N bonded to 2 Si, 0.2 Å deep: 401.74", "Si bonded to 4 N, 1.6 Å deep: 106.64", "N bonded to 3 Si, 1.7 Å deep: 402.12", "N bonded to 3 Si, 1.7 Å deep: 402.98"], "structure": {"about": "In Å, with z along the outward normal. The atoms with lines are numbered, and the rest of the species and the slab's nearest atoms follow.", "cell_ang": [[13.158, 0.0, 0.0], [-6.579, 11.395, 0.0], [0.0, 0.0, 19.0]], "atoms": ["O1 0.00 0.00 0.00", "O2 1.49 -3.03 1.28", "O3 1.94 -1.53 1.32", "Si4 3.11 -1.11 0.21", "Si5 0.48 -0.96 -1.25", "N6 1.87 -3.82 0.20", "N7 1.47 3.23 0.32", "N8 0.77 2.47 1.05", "Si -0.53 1.53 0.11", "N 4.09 0.18 0.20", "Si 3.55 -3.99 0.01", "N -0.24 -2.52 -1.14", "N 2.18 -1.22 -1.29", "N 0.01 -0.14 -2.72", "Si 0.76 -3.89 -1.23", "N 4.24 -2.54 0.44", "Si 0.75 3.64 -1.33", "Si 3.64 3.15 0.56", "N -0.31 2.30 -1.39", "N -2.28 1.29 0.45", "N 3.93 -4.96 -1.28", "N 1.74 -3.97 -2.69", "N 3.89 2.63 -1.18", "N -0.21 5.05 -1.20", "Si 0.46 -0.96 -4.16", "Si 3.14 -1.13 -2.71", "Si 4.60 1.02 -1.14", "N -0.24 -5.30 -1.24", "Si -1.98 -2.73 -1.16", "N -2.55 -1.08 -1.28", "Si -0.73 1.42 -2.77", "N 1.77 3.64 -2.71"]}, "run_times": ["the ground state of a slab in VASP, in PBEsol and then r²SCAN and then HSE06, with its answer to a field (126 atoms): 1,016 s on 16 vCPUs (Intel Xeon).", "a core hole of a slab in VASP, in PBEsol and then r²SCAN and then HSE06, 8 runs (126 atoms): 774 to 1,352 s each on 16 vCPUs (AMD EPYC)."]}